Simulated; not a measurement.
{"material": "amorphous SiO₂/largely crystalline HfO₂ with an oxide layer of 50% La and 50% Y", "family": "dipole layers between amorphous silica and largely crystalline hafnia", "design": {"dopant": "Y", "codopant": "La", "share": 50}, "added_cations_1e14_per_cm2": {"La": 3.63, "Y": 3.63}, "method": "Learned potentials made this structure. NEP89 quenched the two films, and PET-MAD relaxed them, and then, with every mass set to 25 u, melted the middle of the stack at 5000 K, held it at 3200 K for 4.5 ps, cooled it to 1400 K in 9 ps and then to 100 K, and relaxed it. r²SCAN at 500 eV (PAW, Γ point, dipole correction) then relaxed it for up to 12 steps, towards 0.12 eV/Å. Atoms tagged 0 stayed where the potentials put them, and those tagged 2 moved as one body. The undoped stacks' and crystalline oxides' values were calculated beforehand in the DFT code, with the same PAW files. A threshold shift is the vacuum step of a blank, which is the same stack with a layer of HfO₂, less this stack's.", "check_against_measurements": "This method missed its check: for six elements, differences between mean shifts were 0.32 V off, where 0.25 was allowed and predicting no change gives 0.44. That supports a large change's direction, and not its size. The other quantities are unchecked. Measured with Y alone, in other stacks: −0.14 V for 0.1 nm of its oxide, and −0.22 V for 0.7 nm (Zheng et al., IEEE Transactions on Electron Devices, 2022).", "limits": "There is no silicon channel, gate metal or fixed charge, and the layer was put at the interface by hand. The potentials have no explicit long-range electrostatics. PET-MAD's energies favour large dipoles more than r²SCAN's do, so it probably exaggerates differences between layers. The slab's free faces can set its gap. The melt's height is fixed by an assumed volume for each oxide, which the added thickness mostly repeats.", "note": "This is one small glass. Its step scatters from glass to glass by 0.6 to 1.2 V, depending on the layer, so only the mean of many is a prediction. A state's shares are as the DFT code divides it among the atoms, and another division would give other shares.", "zero_of_the_shifts": "The blank only adds HfO₂ to HfO₂, which should shift nothing, yet its vacuum step lies 0.26 ± 0.05 V from that of the stack with no layer, for an unknown cause. So the zero of these shifts is unsure by about that much, and those from the blank were mostly more negative than the measured ones.", "threshold_shift_of_all_cells_V": {"mean": -0.47, "standard_error": 0.073, "cells": 127, "mean_from_the_stack_with_no_layer": -0.209}, "r2SCAN": {"vacuum_step_hafnia_less_silica_eV": -1.353, "slab_gap_eV": 3.738, "highest_filled_state_shares": {"Si": 0.02, "O": 0.92, "Hf": 0.0, "La": 0.04, "Y": 0.01}, "lowest_empty_state_shares": {"Si": 0.0, "O": 0.44, "Hf": 0.56, "La": 0.0, "Y": 0.0}, "threshold_shift_V": -0.187, "largest_force_left_eV_per_angstrom": 0.105, "dopants": {"La": {"effective_coordination_number": 4.6, "oxygen_bond_angstrom": 2.354, "share_of_its_oxygens_on_Si": 0.48, "share_of_its_oxygens_on_Hf": 0.57}, "Y": {"effective_coordination_number": 5.7, "oxygen_bond_angstrom": 2.271, "share_of_its_oxygens_on_Si": 0.41, "share_of_its_oxygens_on_Hf": 0.73}}, "Si_O_Si_bridges": 40, "oxygens_on_one_Si": 16, "O_O_bonds": 0}, "structure_from_the_learned_potentials": {"cell_angstrom": [10.5, 10.5, 30.0], "elements": "Si O Si O O O O Si Si Si O Si Si O O O O O Si O O O Si Si O O Si O O Si Si O Si O O O O O Si O O Si O O O O O Si Si O O O O Si Si O O O O O O Si Si O O O O Si O Si O O O Hf Hf O Hf Hf O Hf Hf O O O O O O O O O Hf Hf Hf O O O O O O O Hf Hf Hf Hf O O O O Hf O O O Hf O O Hf O O O O O Hf O O O O O Hf O O O O Hf O Hf Hf Hf Hf O O O O O Hf La O O O O O O O O La La O Y La Y Y Y O O O", "tags": "11111001000011011001110101010110000100111000010100101100000111001011101122211121121121111122211112121112121211111212221211212212111211111211122111111111111111111111", "positions_angstrom": [[7.597, 5.661, 9.931], [7.531, 6.567, 15.832], [1.803, 4.242, 10.719], [2.909, 7.775, 14.753], [7.073, 0.165, 9.832], [4.228, 0.771, 6.196], [3.615, 0.023, 8.551], [10.443, 6.504, 10.392], [8.544, 1.323, 6.312], [1.654, 8.799, 6.816], [7.317, 7.693, 6.293], [6.32, 3.353, 6.348], [7.237, 5.677, 12.808], [5.916, 2.323, 10.544], [10.498, 6.438, 8.737], [6.61, 5.89, 11.242], [8.833, 6.487, 10.515], [3.289, 8.769, 6.647], [4.272, 9.977, 7.166], [3.984, 5.471, 14.969], [2.025, 3.02, 11.786], [7.137, 7.329, 13.277], [1.027, 1.058, 6.028], [6.194, 3.342, 9.318], [3.034, 5.487, 8.213], [5.129, 4.529, 9.34], [7.544, 6.204, 6.936], [7.512, 9.204, 15.243], [8.376, 9.32, 8.176], [2.143, 0.492, 14.555], [6.541, 0.956, 11.156], [3.107, 3.1, 7.322], [0.102, 6.146, 7.158], [7.594, 2.522, 5.764], [7.888, 10.376, 5.896], [7.885, 1.153, 12.103], [9.104, 5.886, 6.629], [1.35, 9.315, 8.358], [1.514, 1.469, 11.698], [9.586, 0.144, 10.277], [0.602, 7.639, 11.268], [2.081, 4.222, 7.858], [1.308, 1.248, 7.633], [0.946, 4.78, 6.85], [2.177, 1.953, 5.249], [0.44, 5.043, 11.057], [8.712, 1.345, 7.956], [3.316, 6.436, 13.842], [7.343, 9.203, 6.896], [6.665, 4.953, 6.356], [5.54, 0.078, 12.038], [1.139, 9.95, 5.769], [2.075, 0.549, 12.906], [3.996, 5.681, 9.498], [8.544, 0.18, 9.08], [5.803, 9.532, 7.288], [6.145, 2.661, 7.827], [0.892, 7.412, 6.508], [7.179, 6.339, 8.515], [8.754, 5.198, 12.886], [1.522, 3.613, 9.252], [9.371, 0.465, 11.895], [2.012, 0.276, 8.744], [4.918, 3.121, 5.511], [3.086, 5.193, 10.773], [10.025, 1.533, 5.667], [1.818, 0.792, 10.267], [7.872, 7.729, 14.695], [7.652, 4.06, 9.62], [3.613, 2.255, 6.022], [4.535, 7.162, 9.644], [6.305, 4.759, 13.667], [1.94, 9.712, 22.902], [8.946, 8.041, 24.032], [0.207, 5.604, 22.424], [3.861, 7.256, 17.442], [8.994, 2.714, 21.896], [9.516, 6.466, 16.578], [8.956, 4.615, 22.929], [3.741, 0.019, 19.553], [3.54, 8.961, 16.258], [7.197, 6.796, 24.16], [3.419, 1.622, 18.442], [7.242, 1.258, 21.583], [5.445, 1.649, 23.606], [5.829, 2.817, 19.706], [6.655, 7.932, 18.6], [3.738, 3.55, 21.462], [1.257, 9.769, 15.199], [5.507, 5.152, 18.304], [3.688, 0.314, 23.439], [7.189, 0.313, 23.451], [5.444, 8.05, 24.026], [3.562, 0.952, 21.41], [7.11, 6.018, 20.386], [9.483, 7.5, 14.634], [3.675, 0.05, 14.872], [3.699, 9.236, 24.742], [0.111, 5.088, 15.745], [8.947, 1.645, 23.622], [7.268, 1.12, 19.482], [9.01, 2.342, 16.822], [0.482, 9.349, 17.39], [3.707, 5.608, 22.422], [0.68, 8.633, 19.312], [1.946, 1.649, 23.604], [2.491, 9.918, 17.704], [1.936, 7.142, 22.225], [7.281, 4.378, 19.14], [9.086, 8.446, 17.386], [5.626, 10.5, 19.256], [3.598, 8.489, 19.863], [1.856, 2.7, 21.797], [5.457, 4.622, 22.919], [1.796, 1.9, 15.257], [0.186, 0.311, 23.449], [5.438, 7.141, 22.22], [3.697, 6.794, 24.163], [10.434, 1.722, 12.048], [0.192, 9.231, 24.751], [2.865, 3.786, 17.106], [7.235, 9.405, 17.368], [7.186, 9.234, 24.751], [0.021, 0.82, 17.317], [1.956, 4.619, 22.921], [0.197, 6.79, 24.169], [7.259, 3.76, 21.474], [7.212, 5.606, 22.422], [0.119, 3.829, 21.307], [9.758, 9.757, 12.814], [3.689, 5.927, 20.378], [5.446, 9.714, 22.89], [1.81, 2.091, 17.275], [8.254, 9.959, 19.38], [0.3, 4.434, 19.263], [4.998, 7.018, 19.07], [5.54, 2.794, 21.902], [1.943, 8.044, 24.031], [7.626, 3.794, 17.231], [1.776, 3.054, 19.716], [0.178, 1.369, 21.683], [8.95, 7.138, 22.224], [8.94, 9.708, 22.905], [1.936, 7.257, 20.042], [10.427, 4.0, 13.672], [5.372, 9.546, 16.567], [4.178, 7.035, 12.64], [9.125, 5.591, 18.484], [9.127, 2.503, 14.954], [0.193, 6.202, 20.531], [0.835, 7.47, 16.693], [5.578, 2.513, 15.482], [1.781, 5.907, 13.601], [8.786, 7.793, 19.939], [5.989, 0.724, 14.611], [0.171, 3.31, 17.602], [0.67, 8.152, 13.417], [5.467, 8.178, 11.361], [5.904, 4.564, 15.733], [3.831, 3.768, 19.077], [2.227, 5.744, 16.368], [7.555, 0.943, 17.355], [1.73, 5.71, 18.66], [8.671, 2.768, 19.615]]}, "structure_after_r2SCAN": {"cell_angstrom": [10.5, 10.5, 30.0], "elements": "Si O Si O O O O Si Si Si O Si Si O O O O O Si O O O Si Si O O Si O O Si Si O Si O O O O O Si O O Si O O O O O Si Si O O O O Si Si O O O O O O Si Si O O O O Si O Si O O O Hf Hf O Hf Hf O Hf Hf O O O O O O O O O Hf Hf Hf O O O O O O O Hf Hf Hf Hf O O O O Hf O O O Hf O O Hf O O O O O Hf O O O O O Hf O O O O Hf O Hf Hf Hf Hf O O O O O Hf La O O O O O O O O La La O Y La Y Y Y O O O", "tags": "11111001000011011001110101010110000100111000010100101100000111001011101122211121121121111122211112121112121211111212221211212212111211111211122111111111111111111111", "positions_angstrom": [[7.572, 5.676, 9.932], [7.276, 6.841, 15.71], [1.807, 4.302, 10.712], [2.665, 8.071, 14.617], [7.055, 0.181, 9.816], [4.228, 0.771, 6.196], [3.615, 0.023, 8.551], [10.418, 6.549, 10.381], [8.544, 1.323, 6.312], [1.654, 8.799, 6.816], [7.317, 7.693, 6.293], [6.32, 3.353, 6.348], [7.102, 5.821, 12.756], [5.813, 2.356, 10.487], [10.498, 6.438, 8.737], [6.539, 5.977, 11.176], [8.816, 6.48, 10.511], [3.289, 8.769, 6.647], [4.272, 9.977, 7.166], [3.819, 5.823, 14.957], [2.027, 3.074, 11.772], [6.988, 7.494, 13.139], [1.027, 1.058, 6.028], [6.173, 3.383, 9.297], [3.034, 5.487, 8.213], [5.141, 4.592, 9.292], [7.544, 6.204, 6.936], [7.265, 9.456, 15.066], [8.376, 9.32, 8.176], [1.851, 0.729, 14.52], [6.485, 1.02, 11.095], [3.107, 3.1, 7.322], [0.102, 6.146, 7.158], [7.594, 2.522, 5.764], [7.888, 10.376, 5.896], [7.82, 1.328, 12.003], [9.104, 5.886, 6.629], [1.35, 9.315, 8.358], [1.437, 1.563, 11.64], [9.576, 0.19, 10.277], [0.518, 7.732, 11.237], [2.081, 4.222, 7.858], [1.308, 1.248, 7.633], [0.946, 4.78, 6.85], [2.177, 1.953, 5.249], [0.453, 5.112, 11.07], [8.712, 1.345, 7.956], [3.132, 6.694, 13.776], [7.343, 9.203, 6.896], [6.665, 4.953, 6.356], [5.48, 0.171, 12.0], [1.139, 9.95, 5.769], [1.89, 0.619, 12.874], [3.998, 5.724, 9.478], [8.544, 0.18, 9.08], [5.803, 9.532, 7.288], [6.145, 2.661, 7.827], [0.892, 7.412, 6.508], [7.179, 6.339, 8.515], [8.611, 5.34, 12.895], [1.512, 3.643, 9.26], [9.29, 0.624, 11.852], [2.012, 0.276, 8.744], [4.918, 3.121, 5.511], [3.104, 5.232, 10.762], [10.025, 1.533, 5.667], [1.802, 0.825, 10.255], [7.654, 7.977, 14.559], [7.632, 4.067, 9.651], [3.613, 2.255, 6.022], [4.499, 7.22, 9.564], [6.102, 4.949, 13.581], [1.525, 9.995, 22.751], [8.531, 8.324, 23.882], [-0.208, 5.887, 22.273], [3.511, 7.53, 17.415], [8.578, 2.986, 21.735], [9.254, 6.706, 16.454], [8.54, 4.898, 22.779], [3.331, 0.271, 19.443], [3.254, 9.198, 16.189], [6.782, 7.079, 24.01], [3.03, 1.891, 18.344], [6.825, 1.524, 21.435], [5.029, 1.932, 23.456], [5.427, 3.093, 19.569], [6.321, 8.209, 18.454], [3.324, 3.826, 21.316], [0.996, 10.0, 15.183], [5.141, 5.426, 18.18], [3.272, 0.596, 23.289], [6.773, 0.596, 23.3], [5.028, 8.332, 23.875], [3.138, 1.237, 21.28], [6.665, 6.308, 20.235], [9.264, 7.746, 14.548], [3.378, 0.396, 14.933], [3.283, 9.518, 24.592], [-0.148, 5.322, 15.649], [8.532, 1.928, 23.472], [6.845, 1.365, 19.327], [8.655, 2.543, 16.712], [0.182, 9.602, 17.264], [3.292, 5.891, 22.272], [0.334, 8.905, 19.201], [1.53, 1.932, 23.454], [2.183, 10.144, 17.64], [1.52, 7.425, 22.075], [6.885, 4.638, 19.009], [8.796, 8.695, 17.265], [5.205, 10.762, 19.153], [3.252, 8.742, 19.8], [1.448, 2.969, 21.642], [5.042, 4.904, 22.769], [1.384, 2.155, 15.116], [-0.23, 0.594, 23.299], [5.022, 7.424, 22.069], [3.281, 7.077, 24.012], [10.359, 1.879, 11.95], [-0.223, 9.514, 24.6], [2.476, 4.024, 16.962], [6.952, 9.624, 17.195], [6.771, 9.517, 24.6], [-0.33, 1.054, 17.206], [1.541, 4.902, 22.77], [-0.218, 7.073, 24.018], [6.844, 4.044, 21.334], [6.796, 5.888, 22.271], [-0.291, 4.101, 21.163], [9.62, 9.941, 12.817], [3.307, 6.179, 20.24], [5.03, 9.997, 22.74], [1.432, 2.358, 17.187], [7.863, 10.23, 19.239], [-0.092, 4.699, 19.126], [4.696, 7.291, 19.03], [5.124, 3.071, 21.752], [1.527, 8.327, 23.88], [7.302, 4.036, 17.135], [1.37, 3.291, 19.564], [-0.235, 1.637, 21.532], [8.534, 7.421, 22.074], [8.525, 9.991, 22.754], [1.581, 7.508, 19.875], [10.282, 4.112, 13.648], [5.107, 9.712, 16.388], [3.978, 7.258, 12.555], [8.758, 5.861, 18.363], [8.794, 2.694, 14.854], [-0.174, 6.478, 20.384], [0.562, 7.713, 16.599], [5.273, 2.779, 15.42], [1.618, 6.082, 13.61], [8.438, 8.063, 19.778], [5.692, 0.995, 14.541], [-0.228, 3.55, 17.494], [0.503, 8.333, 13.356], [5.372, 8.314, 11.269], [5.671, 4.816, 15.639], [3.438, 4.053, 18.934], [1.954, 6.007, 16.243], [7.16, 1.172, 17.196], [1.368, 5.925, 18.524], [8.26, 3.01, 19.507]]}, "run_times": ["melt and quench of 2 cells with the learned potential PET-MAD, 64 runs (164 atoms): 2,555 to 6,030 s each on 4 vCPUs (AMD EPYC, Intel Xeon).", "r²SCAN relaxation, 128 runs (164 atoms): 91 to 1,056 s each on 16 vCPUs (AMD EPYC, Intel Xeon).", "HSE06 single point, 4 runs (164 atoms): 394 to 1,043 s each on 16 vCPUs (AMD EPYC, Intel Xeon)."]}